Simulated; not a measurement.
{"fragment": "NH2NH", "formula": "H3N2", "covered_by": "F*, 14 in the cell, or 12.8 a nm²", "face": "Ir(211)", "about": "Part of a network of reactions for the thermal atomic layer deposition of Ir on itself. The slab was cut from the crystal at rev-vdW-DF2's lattice (a = 3.859 Å), and is 8.5 Å thick, with its lowest 50% of atoms held. It has (111) terraces three atoms wide, between (100) steps. In rev-vdW-DF2's tests of this slab with Cl, CO and an adatom, a finer k-mesh than the energies' moved an energy of adsorption by up to 0.008 eV (0.4%), a wider cell (where the site was the same) by 0.009 eV (0.5%), and more held layers by 0.02 eV (1.2%), where the percentages are of those energies' mean size.", "method": "Plane-wave PAW DFT in our DFT code. rev-vdW-DF2 made the structures and vibrations, from starts that learned potentials proposed, and r²SCAN+rVV10, optB88-vdW and RPBE are single points on those structures. optB88-vdW is close kin to rev-vdW-DF2, so their agreement shows little. RPBE has no dispersion, so it binds large fragments too weakly, to the slab and to each other. A star marks what is adsorbed. Energies are electronic, with no zero-point energy unless they say so. PET-MAD ran with D3 dispersion. The slab is Ir72, with its lowest 36 atoms held, in a cell of 1.09 nm² by 25 Å, with a dipole correction. Its k-mesh is 2×2 shifted for structures and 3×3 shifted for energies, which are extrapolated from a Gaussian smearing of 0.2 eV. Each energy had a search for lower electronic states. rev-vdW-DF2's also tested for a magnet, and the other methods have spin only where it found one. In a bond or a structure the slab's atoms are marked (s) and the layer's (l), and z is from the slab's highest atom under the layer alone. Atoms count as bonded within 1.22 times the sum of their covalent radii plus 0.1 Å, and hollows of different stacking aren't told apart. Wavenumbers are with the slab held still, so by the reduced mass the stretch of a bond to one of its atoms is too low, by up to about half where that atom is much the lighter. The layer is held still too, so the stretch of a heavy atom's bond to one of its light atoms can be several times too low. The layer's copies are spectators, and whatever the equation names is added to them. Every structure has that same count, which stay whole on the slab but are arranged anew, and its energy is taken against the layer alone, as its own search arranged it, which needn't be the lowest way. What is added can squeeze the spectators into the rest of a small cell, which can cost more than on a wide face at this coverage. Only a metal atom that is added, bare or in a complex, may bond to spectators, and not if one of its ligands is their like. Any other bond to one counts as another species, and so as another step. Whether such a layer would form, or last at a process's temperature, isn't tested here.", "the_layer_alone_in_rev-vdW-DF2": {"copies_by_their_bonds": {"F to 2 Ir": 8, "F to 1 Ir": 6}}, "known_errors": ["Against 9 binding energies of H, O and small molecules on Ru, Rh and Ir, derived from measurements, the mean absolute error was 0.33 eV (29% of the mean size) in rev-vdW-DF2, 0.49 (43%) in r²SCAN+rVV10, 0.33 (29%) in optB88-vdW and 0.29 (25%) in RPBE. In rev-vdW-DF2, all of them were too strong. RPBE's error is mostly that of NH₃ and two alkanes, which it binds too weakly or not at all. In rev-vdW-DF2, 7 differences between them of over 0.2 eV (0.61 on average) were 25% off, and 100% had the right sign. So rev-vdW-DF2 missed our pass mark (0.2 eV and 25%, with differences under 50% off and 85% right in sign). Trends between faces are barely tested. No measured case had a halogen, a precursor or a large ligand, or was on Mo or a compound.", "That check is of clean faces. Among spectators only two values were checked, water's binding among O on Ru and CO's barrier to burning among O on Rh (with 0.44 of a layer, against the measured 0.5), and the mean absolute error was 0.18 eV (20% of the mean size) in rev-vdW-DF2, 0.33 (37%) in r²SCAN+rVV10, 0.18 (21%) in optB88-vdW and 0.27 (30%) in RPBE. These are too few for a pass.", "A lower arrangement may exist. A fragment that is no step's reactant has seldom had such a start.", "Of 161 random states and tops on covered faces, a search twice as long from another seed found one lower by over 0.1 eV for 29 (18%), by 1.12 eV at most, and only a higher one for 25. It found one for 1 of the 2 that had none.", "In 14 random cases with no spin in the narrower cells, VASP's r²SCAN+rVV10 gave the saddles' heights over their two ends within 0.008 eV of this program's on average (1.0% of their mean size), and 0.04 eV at worst."], "search": "The learned potential PET-MAD relaxed 68 starts, and then 32 changes to the lowest. Another learned potential relaxed the lowest again. DFT relaxed 5 of the proposed structures.", "reaction": "2 NH3(g) → NH2NH* + 1.5 H2(g)", "its_energy_eV": {"covered": {"rev-vdW-DF2": -0.48, "r²SCAN+rVV10": -0.08, "optB88-vdW": -0.48, "RPBE": 0.43, "range": "0.91 eV, 248% of their mean size (0.40 eV without RPBE)", "signs": "differ, but only by RPBE's"}, "clean": {"rev-vdW-DF2": 0.06, "r²SCAN+rVV10": -0.01, "optB88-vdW": 0.1, "RPBE": 1.05}}, "rise_from_the_clean_face_eV": {"rev-vdW-DF2": -0.54, "r²SCAN+rVV10": -0.07, "optB88-vdW": -0.58, "RPBE": -0.62, "range": "0.55 eV, 122% of their mean size (0.51 eV without RPBE)", "signs": "agree"}, "in_rev-vdW-DF2": {"bonded": "N to 1 Ir", "bonded_on_the_clean_face": "N to 2 Ir; N to 1 Ir", "bonds_to_the_slab_Å": {"N1–Ir(s)": [1.96]}, "own_bonds_Å": {"N1–H2": 1.08, "N1–N3": 1.26, "N3–H4": 1.07, "N3–H5": 1.03}, "bader_charge_e": 0.71, "bader_charges_e": {"N1": -0.41, "H2": 0.55, "N3": -0.46, "H4": 0.57, "H5": 0.47}, "work_function_eV": {"the_layer_alone": 7.7, "with_it": 7.12}, "wavenumbers_cm-1": "115 254 282 344 531 546 883 1099 1281 1430 1448 1562 2553 2633 3387", "to_the_nearest_spectators_Å": ["H2–F(l) 1.48", "H4–F(l) 1.48", "N3–F(l) 2.72"], "structure_Å": "N1 0.00 0.00 1.11; H2 0.77 -0.72 1.36; N3 -0.89 0.20 1.98; H4 -1.61 0.96 1.79; H5 -0.88 -0.39 2.83; Ir(s) 0.24 0.71 -0.70; F(l) 2.06 -1.37 1.09; F(l) -2.22 2.10 1.08; F(l) -3.17 -1.26 1.74"}, "run_times": ["a search for a fragment's layers with the learned potential PET-MAD (98 atoms): 3,313 s on 16 vCPUs (AMD EPYC).", "anneals by molecular dynamics, and relaxations with a learned potential, and not DFT (86 atoms): 99 s on one shared H100.", "relaxations with a learned potential, and not DFT, 2 runs (86 to 91 atoms): 1 to 2 s each on one shared H100.", "rev-vdW-DF2 relaxation of a slab in our DFT code, 10 runs (86 to 91 atoms): 66 to 389 s each on 16 vCPUs (AMD EPYC, Intel Xeon).", "rev-vdW-DF2 single point on a slab in our DFT code, with a search for lower electronic states, 4 runs (86 to 91 atoms): 36 to 709 s each on 16 vCPUs (AMD EPYC, Intel Xeon).", "a search for a fragment's poses with the learned potential PET-MAD (77 atoms): 147 s on 16 vCPUs (Intel Xeon).", "a search for a fragment's poses among spectators with the learned potential PET-MAD (91 atoms): 573 s on 16 vCPUs (Intel Xeon).", "r²SCAN+rVV10 single point on a slab in our DFT code, with a search for lower electronic states, 2 runs (86 to 91 atoms): 187 to 438 s each on 16 vCPUs (AMD EPYC, Intel Xeon).", "optB88-vdW single point on a slab in our DFT code, with a search for lower electronic states, 2 runs (86 to 91 atoms): 59 to 60 s each on 16 vCPUs (AMD EPYC).", "RPBE single point on a slab in our DFT code, with a search for lower electronic states, 2 runs (86 to 91 atoms): 53 to 56 s each on 16 vCPUs (AMD EPYC).", "rev-vdW-DF2 force constants of an adsorbate by finite differences in our DFT code (91 atoms): 575 s on 16 vCPUs (AMD EPYC)."]}